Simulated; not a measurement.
{"material": "anatase TiO₂ with 4 In for Ti and 4 Sb for Ti in 8 formula units, in the lowest arrangement found, stress-free", "wanted": "its permittivity, soft modes and gap, as a capacitor's dielectric", "series": ["anatase TiO₂ with 4 M for Ti and 4 Sb for Ti in 8 formula units, in the lowest arrangement found, stress-free: M changes", "anatase TiO₂ with 4 In for Ti in 8 formula units, made neutral, in the lowest arrangement found, stress-free: what makes it neutral changes", "anatase TiO₂ with 4 In for Ti and 4 M for Ti in 8 formula units, in the lowest arrangement found, stress-free: M changes", "anatase TiO₂ with n times 1 In for Ti and 1 Sb for Ti, in the lowest arrangement found, stress-free: the share changes"], "method": "Plane-wave PAW DFT in VASP 6.6.1 (a patched build, r10), at 0 K and without spin, in a neutral periodic cell, In₄Sb₄O₁₆. It has a cutoff of 600 eV, mostly the GW potentials, a correction for Pulay stress, and 8 k-points, moved a quarter of a step off Γ. The learned potential PET-MAD relaxed all 6 distinct arrangements of the added and missing atoms. It then searched for distortions from 190 shaken starts, and PBEsol relaxed its lowest 3 minima and went on from the lowest. The arrangements had two searches, of which the second and longer favoured symmetric ones, and replaced the first only if PBEsol put it 3 meV per formula unit lower. As the cell repeats, its added Sb and In atoms form an endless network of sites under 4 Å apart. Each functional relaxed the atoms and the lattice itself, and went on downhill wherever a vibration at Γ was unstable, alone or with a strain, whose stiffness was taken from the learned potential. So only distortions with this cell's period were tried. Force constants are by central differences: along all 69 directions in PBEsol, and along the soft and polar ones (16 in r²SCAN+rVV10 and 16 in the LDA) in the others, with PBEsol's between the rest. Optical permittivities and Born charges are by perturbation theory, which VASP doesn't have for meta-GGAs. So each permittivity that is labelled r²SCAN+rVV10 has that functional's structure and forces, but PBEsol's optical part and Born charges on that structure. For fields of 1 MV/cm, the atoms are relaxed at fixed strain under the field's forces on their zero-field Born charges, with the symmetry that the field leaves. Gaps are on a finer mesh through Γ. A hybrid's is for the r²SCAN+rVV10 structure, as PBEsol's gap there plus the hybrid's change from it on a coarse mesh. The dielectric-dependent hybrid is PBE0 with its share of exact exchange set to 1 over PBEsol's mean optical permittivity there.", "definitions": "Permittivities are relative and at fixed strain, for one domain with classical ions at 0 K, and have no part from moving walls, hopping defects or carriers. a, b and c are the conventional axes of the ideal anatase structure, as this cell deforms them. Where it shears them, values along a, b and c are along the three perpendicular directions that lie nearest to them. A mean is a third of the trace. A numerical range is for every force constant being 0.1 eV/Å² stiffer or softer, and a permittivity is given as over a value where a direction that carries a dipole is too flat to resolve. The permittivity between two fields is the change in electric displacement over the change in field, each applied to the relaxed cell. An axis's soft mode is the lowest transverse vibration that gives at least a tenth of the ions' permittivity along it, or else the one that gives most. Where several give about a tenth, a slight change in the forces can change which that is. A negative frequency is an imaginary one. A polar distortion is one that allows a polarisation which the ions on their ideal sites wouldn't, and may be only a dopant's off-centring. Shifts are from the nearest ideal sites, less the anions' mean shift. Their polarisation has no part from the electrons, and includes that of the atoms that move around a dopant or vacancy, which isn't ferroelectricity. Space groups hold within 0.012 Å, and coordinations are Hoppe's effective ones. A cell's framework is the bonds of the cations on Ti's sites, up to 1.3 times each one's mean length. The cell counts as its phase while it keeps most of the ideal framework's bonds, gains few others, and keeps roughly its shape, so it may be tilted, distorted, or rebuilt around a dopant.", "known_errors": ["Against measurements, where the first method is judged by marks that were set beforehand. In these checks alone, a cell with any polar distortion counts as having a 1/ε of 0, since none of the measured crystals is ferroelectric.", "1/ε of rutile, anatase, SnO₂ and GeO₂ at room temperature, in r²SCAN+rVV10, PBEsol and the LDA: 7 values are off by a mean 27%, 31% and 21%, or with signs −23%, −31% and −19% (mark 20%). That misses.", "1/ε of rutile, titanates and BaZrO₃ under 50 K, in r²SCAN+rVV10, PBEsol and the LDA: 6 values are off by a mean 32%, 49% and 31%, or with signs −27%, −49% and −2.7% (mark 20%). That misses.", "1/ε between undoped oxides or their axes, in r²SCAN+rVV10, PBEsol and the LDA: 20 changes are off by 23%, 24% and 26% of their mean size (mark 50%); the sign is right in 20, 20 and 20 of 20 (mark 80%). That passes. Scored again afterwards, with each polar cell's own permittivity: 20 changes are off by 24%, 26% and 26% of their mean size; the sign is right in 20, 19 and 20 of 20.", "1/ε with doping or alloying, in rutile, perovskites and MgO, where Al in rutile has only a sign, in r²SCAN+rVV10, PBEsol and the LDA: 7 changes are off by 132%, 122% and 136% of their mean size (mark 50%); the sign is right in 8, 5 and 7 of 10 (mark 80%). That misses. Scored again afterwards, with each polar cell's own permittivity: 7 changes are off by 62%, 72% and 63% of their mean size; the sign is right in 8, 6 and 7 of 10.", "SrTiO₃'s permittivity between ±1 MV/cm at room temperature, from a fit that is probably extrapolated, and which of two directions in rutile a field lowers more, in r²SCAN+rVV10, PBEsol and the LDA: 1 value is off by 39%, 54% and 17%, or with signs 39%, 54% and 17% (mark 30%); the sign is right in 1, 1 and 1 of 1 (mark 100%). That misses.", "Undoped oxides' soft modes at room temperature, in r²SCAN+rVV10, PBEsol and the LDA: 11 values are off by a mean 17%, 27% and 15%, or with signs −14%, −27% and −9% (mark 15%). That misses.", "Undoped oxides' lattice constants at room temperature, in r²SCAN+rVV10, PBEsol and the LDA: 12 values are off by a mean 0.2%, 0.3% and 1.2%, or with signs −0.2%, −0.3% and −1.2% (mark 0.5%). That passes.", "Undoped oxides' optical permittivity, which for the first method is PBEsol's on its structure, in r²SCAN+rVV10, PBEsol and the LDA: 7 values are off by a mean 15%, 16% and 15%, or with signs 15%, 16% and 15% (mark 10%). That misses.", "Undoped oxides' gaps, mostly optical ones, in HSE06, the dielectric-dependent hybrid, r²SCAN+rVV10, PBEsol and the LDA: 18 values are off by a mean 8%, 6%, 29%, 42% and 40%, or with signs −2.6%, 3.0%, −29%, −42% and −40% (mark 10%); 11 changes are off by 38%, 20%, 38%, 48% and 43% of their mean size (mark 50%); the sign is right in 10, 11, 10, 9 and 10 of 11 (mark 80%). That passes.", "A ferroelectric cell's permittivity is that of one frozen domain. So a dopant or strain that makes it more polar can lower it here, and yet raise it at room temperature, by bringing the Curie point nearer. No such permittivity has a check against measurements.", "A finer k-mesh moved a soft mode's force constant by up to 0.1 eV/Å² in rutile, anatase and SrTiO₃, which is about 3% of a permittivity of 100, and 30% of one of 1,000. Equivalent axes can differ by as much. Four cases were repeated whole on finer meshes, which moved their gaps by under 1%.", "In the first 63 repeats in Quantum ESPRESSO, with other potentials, PBEsol's 1/ε differed by a median 3%. Soft crystals differed more: KTaO₃'s permittivity was about 330 here and 2,500 there, and BaO's 109 and 75.", "A doped cell is one arrangement, and not an average over them. So the arrangement, and the cell's shape, can decide the sign of a change, and of a trend with the share.", "The learned potential slightly favours polar forms. Of the first 135 cells that were searched again from another seed, two ended lower, by 1 and 4 meV per formula unit. "], "static_permittivity_along_a_b_c": {"r²SCAN+rVV10": [10.3, 10.3, 9.44], "PBEsol": [11.3, 11.3, 9.54], "LDA": [10.6, 10.6, 9.31]}, "mean_static_permittivity": {"r²SCAN+rVV10": 10.0, "PBEsol": 10.7, "LDA": 10.2}, "optical_permittivity_along_a_b_c": {"PBEsol on the r²SCAN+rVV10 structure": [4.25, 4.25, 4.23], "PBEsol": [4.35, 4.35, 4.32], "LDA": [4.2, 4.2, 4.2]}, "along b (the most polarisable axis in PBEsol)": {"static_permittivity's_numerical_range": {"r²SCAN+rVV10": [10.3, 10.4], "PBEsol": [11.3, 11.4], "LDA": [10.5, 10.7]}, "permittivity_between_fields_of_±1_MV_per_cm": {"r²SCAN+rVV10": 10.3, "PBEsol": 11.3, "LDA": 10.6}, "polarisation_gained_in_each_field_uC_per_cm2": {"r²SCAN+rVV10": [0.83, 0.83], "PBEsol": [0.92, 0.92], "LDA": [0.85, 0.85]}, "energy_stored_in_each_field_J_per_cm3": {"r²SCAN+rVV10": [0.41, 0.41], "PBEsol": [0.46, 0.46], "LDA": [0.43, 0.43]}}, "soft_mode_along_a_b_c_per_cm": {"r²SCAN+rVV10": [250, 250, 232], "PBEsol": [230, 230, 229], "LDA": [237, 237, 236]}, "its_share_of_the_ions'_permittivity": {"r²SCAN+rVV10": [0.6, 0.6, 0.46], "PBEsol": [0.6, 0.6, 0.41], "LDA": [0.61, 0.61, 0.4]}, "the_cell's_lowest_and_highest_optical_vibration_per_cm": {"PBEsol": [46, 758]}, "gap_eV": {"r²SCAN+rVV10": 1.83, "PBEsol": 1.09, "LDA": 1.32, "HSE06": 2.98, "dielectric-dependent hybrid": 3.58}, "dielectric-dependent_hybrid's_share_of_exact_exchange": 0.236, "space_group": {"r²SCAN+rVV10": "I-4m2", "PBEsol": "I-4m2", "LDA": "I-4m2"}, "a_b_c_A": {"r²SCAN+rVV10": [3.95, 3.95, 10.549], "PBEsol": [3.972, 3.972, 10.585], "LDA": [3.935, 3.935, 10.509]}, "angles_deg": {"r²SCAN+rVV10": [90.0, 90.0, 90.0], "PBEsol": [90.0, 90.0, 90.0], "LDA": [90.0, 90.0, 90.0]}, "volume_per_formula_unit_A3": {"r²SCAN+rVV10": 41.15, "PBEsol": 41.76, "LDA": 40.68}, "what_explains_them_in_r²SCAN+rVV10": {"by_element": {"Sb": {"mean_bond_A": 1.987, "shortest_bond_A": 1.958, "coordination": 6.0, "largest_shift_A": 0.0, "mean_PBEsol_born_charge_along_a_b_c_e": [5.29, 5.29, 4.33]}, "In": {"mean_bond_A": 2.131, "shortest_bond_A": 2.089, "coordination": 5.6, "largest_shift_A": 0.0, "mean_PBEsol_born_charge_along_a_b_c_e": [3.16, 3.16, 3.72]}, "O": {"largest_shift_A": 0.24, "mean_PBEsol_born_charge_along_a_b_c_e": [-2.11, -2.11, -2.01]}}, "framework's_bonds": {"ideal": 48, "lost": 0, "new": 0}, "valence_edge": {"over_the_mean_potential_at_the_oxygen_cores_eV": 122.31, "elements'_shares": {"O": 0.99}}, "conduction_edge": {"over_the_mean_potential_at_the_oxygen_cores_eV": 124.14, "elements'_shares": {"O": 0.37, "Sb": 0.32, "In": 0.31}}}, "changes": {"from": "anatase TiO₂, stress-free", "1000 over the mean static permittivity": {"r²SCAN+rVV10": 78.6, "PBEsol": 73.9, "LDA": 76.0, "methods_agree_on_the_sign": "yes"}, "the permittivity between fields of ±1 MV/cm along the most polarisable axis": {"r²SCAN+rVV10": -47.0, "PBEsol": -51.3, "LDA": -42.5, "methods_agree_on_the_sign": "yes"}, "the gap, in eV": {"r²SCAN+rVV10": -0.72, "PBEsol": -1.05, "LDA": -0.79, "HSE06": -0.71, "dielectric-dependent hybrid": 0.08, "methods_agree_on_the_sign": "no"}}, "r²SCAN+rVV10_structure": {"cell_A": [[3.95, 3.95, 0.0], [3.95, -3.95, 0.0], [0.0, 0.0, -10.549]], "fractional_positions": {"Sb": "0.0000 0.5000 0.5000; 0.5000 0.0000 0.5000; 0.0000 0.0000 0.0000; 0.5000 0.5000 0.0000", "In": "0.2500 0.2500 0.2500; 0.2500 0.7500 0.7500; 0.7500 0.2500 0.7500; 0.7500 0.7500 0.2500", "O": "0.0000 0.5000 0.3144; 0.0000 0.5000 0.6856; 0.0000 0.0000 0.8144; 0.5000 0.0000 0.3144; 0.2500 0.2500 0.0316; 0.2500 0.2500 0.4684; 0.5000 0.0000 0.6856; 0.0000 0.0000 0.1856; 0.2500 0.7500 0.5316; 0.2500 0.7500 0.9684; 0.5000 0.5000 0.8144; 0.7500 0.2500 0.5316; 0.7500 0.7500 0.0316; 0.7500 0.7500 0.4684; 0.7500 0.2500 0.9684; 0.5000 0.5000 0.1856"}}, "run_times": ["a search with the learned potential PET-MAD (24 atoms): 144 s on 16 vCPUs (AMD EPYC).", "a search with the learned potential PET-MAD (24 atoms): 194 s on 32 vCPUs (AMD EPYC).", "PBEsol relaxation in VASP, 4 runs (24 atoms): 139 to 197 s each on 16 vCPUs (AMD EPYC, Intel Xeon).", "PBEsol forces on displaced atoms in VASP (24 atoms): 724 s on 16 vCPUs (AMD EPYC).", "r²SCAN+rVV10 relaxation in VASP (24 atoms): 847 s on 16 vCPUs (Intel Xeon).", "PBEsol permittivity and Born charges by perturbation theory in VASP, 2 runs (24 atoms): 1,194 to 1,445 s each on 16 vCPUs (AMD EPYC).", "r²SCAN+rVV10 forces on displaced atoms in VASP (24 atoms): 1,319 s on 16 vCPUs (AMD EPYC).", "r²SCAN+rVV10 relaxation under constant forces in VASP (24 atoms): 406 s on 16 vCPUs (AMD EPYC).", "r²SCAN+rVV10 levels on a fine mesh in VASP (24 atoms): 643 s on 16 vCPUs (AMD EPYC).", "PBEsol relaxation under constant forces in VASP (24 atoms): 159 s on 16 vCPUs (AMD EPYC).", "PBEsol levels on a fine mesh in VASP, 2 runs (24 atoms): 352 to 399 s each on 16 vCPUs (AMD EPYC).", "LDA relaxation in VASP (24 atoms): 314 s on 16 vCPUs (AMD EPYC).", "LDA forces on displaced atoms in VASP (24 atoms): 237 s on 16 vCPUs (AMD EPYC).", "LDA permittivity and Born charges by perturbation theory in VASP (24 atoms): 998 s on 16 vCPUs (AMD EPYC).", "LDA relaxation under constant forces in VASP (24 atoms): 137 s on 16 vCPUs (AMD EPYC).", "LDA levels on a fine mesh in VASP (24 atoms): 330 s on 16 vCPUs (AMD EPYC).", "HSE06 single point in VASP (24 atoms): 700 s on 32 vCPUs (AMD EPYC).", "dielectric-dependent hybrid single point in VASP (24 atoms): 763 s on 32 vCPUs (AMD EPYC)."]}